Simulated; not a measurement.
{"formula": "Y6SnP2Se3", "space_group": "C2/m", "property": "orbital make-up of the electronic states", "method": {"name": "r²SCAN, with Löwdin's projections of the states", "program": "our DFT code", "known_error": "In our tests on 61 crystals, our DFT code and VASP agreed within 0.05 eV on a centre and 1 point on a share nine times in ten, but another choice of orbitals often changes a share by 10 to 60% of itself, and typically moves a centre by 0.1 eV, or by 0.3 for an early metal's d and 0.7 for a metal's p."}, "notes": ["Our DFT code projects the states on free atoms' orbitals, made orthogonal by Löwdin's method, and our own script averages over energy, so counts and shares are approximate.", "A shell's centre is the mean energy of the middle 80% of its filled states, over all its element's atoms, and its marks are the means around their 10% and 90% points. Its count includes its share of the bonds, so a formally empty shell has one too.", "Energies are from the Fermi level, and states are counted down to −17 eV. A shell may have gaps between its marks, so its centre is a mean and needn't be a level. Weight in a distant band can pull a mark far out, and the centre too.", "Densities of states are of both spins, and are converged to about 5%, except beside narrow peaks and in dips. Those at the Fermi level are averaged over about 0.1 eV, so beside a steep edge they take in its tail.", "The rest of the states lies in shells that aren't named, such as most elements' outer s, or in no orbital, as between the atoms. Most metals' empty p shells aren't projected on, so their neighbours' counts and shares take in part of that weight.", "The d shell of Y is wide enough to take in part of the neighbours' states, so its weight in the filled states and at the Fermi level can be too high.", "These states are calculated without spin–orbit coupling, which would split Se 4p and Sn 5p."], "structure": {"cell": {"a": 17.981, "b": 4.101, "c": 8.288, "beta": 103.48}, "sites": [["Y", "4i", 0.1691, 0, 0.1016], ["Y", "4i", 0.1724, 0, 0.5726], ["Y", "4i", 0.4942, 0, 0.7419], ["Sn", "2a", 0, 0, 0], ["P", "4i", 0.3316, 0, 0.6631], ["Se", "2c", 0, 0, 0.5], ["Se", "4i", 0.334, 0, 0.1682]], "relaxed_in": "r²SCAN", "starting_structure": "a calculated one from the Alexandria database"}, "values": {"filled_shells": {"Y 4d": {"electrons_per_atom": 2.0, "centre_eV": null, "lower_mark_eV": null, "upper_mark_eV": -0.6}, "Sn 5s": {"electrons_per_atom": 1.3, "centre_eV": -7.54, "lower_mark_eV": -7.9, "upper_mark_eV": -5.9}, "Sn 5p": {"electrons_per_atom": 3.2, "centre_eV": -1.79, "lower_mark_eV": -3.8, "upper_mark_eV": -0.9}, "P 3p": {"electrons_per_atom": 4.0, "centre_eV": -3.35, "lower_mark_eV": -4.5, "upper_mark_eV": -2.6}, "Se 4p": {"electrons_per_atom": 4.7, "centre_eV": -4.67, "lower_mark_eV": -5.6, "upper_mark_eV": -3.5}}, "states_at_the_fermi_level_per_eV_per_atom": 0.32, "mean_states_per_eV_per_atom_in_ranges_from_the_fermi_level": {"−1.5 to 0 eV": 0.23, "−0.3 to 0 eV": 0.27, "0 to 0.3 eV": 0.33, "0 to 1.5 eV": 0.46}, "shares_at_the_fermi_level_percent": {"Y 4d": 78, "Sn 5p": 8, "Se 4p": 6, "P 3p": 3, "the rest": 5}, "states_at_the_fermi_level_per_eV_per_atom_of_its_element": {"Y 4d": 0.5, "Sn 5s": 0.003, "Sn 5p": 0.29, "P 3p": 0.056, "Se 4p": 0.074}}, "ground_state": {"method": "r²SCAN", "program": "our DFT code", "energy_above_hull_meV_per_atom": 30, "magnetic_order": "none"}, "notes_on_the_results": {"notes": ["Part of Y 4d lies far down, among the s bands, which pull its lower mark down to −9.1 eV, and can pull its centre too, which comes out at −3.40 eV, so neither is given as a value.", "Within 1.5 eV of the Fermi level the density of states, per eV and atom and averaged over about 0.1 eV, is highest (0.76) at the upper end of that range. Within 1.5 eV of the Fermi level it is lowest (0.14) at −1.05 eV."]}, "run_times": {"this_property": ["Our DFT code, r²SCAN single point with density of states (12 atoms, 405 k-points, 2,312-point k-mesh for the density of states): 83 s on 16 vCPUs (AMD EPYC)."]}}